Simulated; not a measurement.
{"formula": "CaMg30TiO32", "space_group": "P4/mmm", "property": "relaxed structure and formation energy", "method": {"name": "r²SCAN+U (U = 1.4 eV on Ti)", "program": "dft", "known_error": "On oxides and halides with a U in our tests, it missed measured formation enthalpies by 0.03 eV per atom and volumes by 1% on average. Its competing phases and elements may have used any of our builds. Put on one zero, their energies agreed within 0.13 meV per atom in nine of ten, but about one magnetic run in fifty ended in another state."}, "notes": ["A learned potential took the relaxation's first steps, and DFT finished it. No distortion of lower symmetry was looked for, except any that an order of spins or orbitals brings, so the crystal may be unstable against one.", "The hull is built from a list of measured and predicted phases of these elements, in the same method. Most of those were relaxed by a learned potential and then loosely by DFT, which in a few left the potential's cell as it was.", "The energies of the metals with a U, and of O₂, F₂ and Cl₂, each have a shift that is fitted to measured formation enthalpies.", "A label such as Mg1 counts that element's sites, in the structure's order.", "The formation energy is relative to fcc Ca, hcp Mg, Ti's fitted energy and O₂'s fitted energy.", "Our list of phases has no other structure of this formula, so none was compared.", "The relaxed crystal is itself among the listed phases, one from the Materials Project.", "In our tests on oxides, the gap in r²SCAN with a U missed measured ones by 0.5 eV on average, and was about as often too wide as too narrow.", "r²SCAN+U can choose the wrong magnetic order, or give one to a crystal that really has none."], "caution": "Some of these results are doubtful; see the notes after them.", "values": {"formation_energy_eV_per_atom": -3.011, "energy_above_hull_meV_per_atom": 33, "band_gap_eV": 1.21, "density_g_per_cm3": 3.62, "volume_Å3_per_atom": 9.52, "magnetic_order": "ferromagnetic", "kind_of_order_is_decided_in_this_method": false, "net_moment_μB_per_formula_unit": 2.0, "dimensions_of_bonding": 3, "is_polar": false, "nearest_neighbours_Å": {"Mg–O": 2.01, "Ti–O": 2.07, "Ca–O": 2.18}, "neighbours": {"Ca": "6 O (2 at 2.18 and 4 at 2.23 Å) [CaO₆ octahedron]", "Mg1, Mg2, Mg3 and Mg4": "6 O at 2.01 to 2.14 Å [MgO₆ octahedron]", "Mg5, Mg6, Mg7 and Mg8": "6 O at 2.08 to 2.16 Å [MgO₆ octahedron, angles 88 to 95°]", "Ti": "6 O (2 at 2.07 and 4 at 2.20 Å) [TiO₆ octahedron]", "O1": "1 Ti at 2.07 Å, 4 Mg at 2.16 Å and 1 Ca at 2.18 Å", "O2, O3, O6, O7 and O8": "6 Mg at 2.08 to 2.14 Å", "O4": "5 Mg (1 at 2.01, 2 at 2.14 and 2 at 2.15 Å) and 1 Ca at 2.23 Å", "O5": "5 Mg (1 at 2.04, 2 at 2.11 and 2 at 2.13 Å) and 1 Ti at 2.20 Å"}, "shortest_distances_of_other_pairs_Å": {"Mg–Mg": 2.96, "Mg–Ti": 3.01, "Ca–Mg": 3.03}, "lowest_mixture_of_other_formulas": [{"formula": "MgO", "space_group": "Fm-3m", "share_of_atoms": 0.938, "formation_energy_eV_per_atom": -3.047, "structure_is_from": "the Materials Project"}, {"formula": "CaTi2O4", "space_group": "Cmcm", "share_of_atoms": 0.036, "formation_energy_eV_per_atom": -3.281, "structure_is_from": "the Materials Project"}, {"formula": "CaO", "space_group": "Fm-3m", "share_of_atoms": 0.021, "formation_energy_eV_per_atom": -3.293, "structure_is_from": "the Materials Project"}, {"formula": "Ti", "share_of_atoms": 0.005}], "energy_above_that_mixture_meV_per_atom": 33}, "structure": {"cell": {"a": 8.473, "c": 8.486}, "sites": [["Ca", "1a", 0, 0, 0], ["Mg", "1c", 0.5, 0.5, 0], ["Mg", "1d", 0.5, 0.5, 0.5], ["Mg", "2e", 0, 0.5, 0.5], ["Mg", "2f", 0, 0.5, 0], ["Mg", "4j", 0.2532, 0.2532, 0], ["Mg", "4k", 0.2509, 0.2509, 0.5], ["Mg", "8s", 0.2547, 0, 0.2517], ["Mg", "8t", 0.2506, 0.5, 0.2504], ["Ti", "1b", 0, 0, 0.5], ["O", "2g", 0, 0, 0.2565], ["O", "2h", 0.5, 0.5, 0.2503], ["O", "4i", 0, 0.5, 0.2511], ["O", "4l", 0.2631, 0, 0], ["O", "4m", 0.2591, 0, 0.5], ["O", "4n", 0.2524, 0.5, 0], ["O", "4o", 0.2515, 0.5, 0.5], ["O", "8r", 0.2498, 0.2498, 0.25]], "relaxed_in": "r²SCAN+U (U = 1.4 eV on Ti)", "before_relaxation": {"source": "a calculated one from the Alexandria database", "space_group": "P4/mmm", "cell": {"a": 8.581, "c": 8.575}, "sites": [["Ca", "1a", 0, 0, 0], ["Mg", "1c", 0.5, 0.5, 0], ["Mg", "1d", 0.5, 0.5, 0.5], ["Mg", "2e", 0, 0.5, 0.5], ["Mg", "2f", 0, 0.5, 0], ["Mg", "4j", 0.2531, 0.2531, 0], ["Mg", "4k", 0.2506, 0.2506, 0.5], ["Mg", "8s", 0.2551, 0, 0.2517], ["Mg", "8t", 0.2507, 0.5, 0.2504], ["Ti", "1b", 0, 0, 0.5], ["O", "2g", 0, 0, 0.2597], ["O", "2h", 0.5, 0.5, 0.2503], ["O", "4i", 0, 0.5, 0.2515], ["O", "4l", 0.2625, 0, 0], ["O", "4m", 0.2571, 0, 0.5], ["O", "4n", 0.2522, 0.5, 0], ["O", "4o", 0.2511, 0.5, 0.5], ["O", "8r", 0.2496, 0.2496, 0.2499]]}}, "notes_on_the_results": {"notes": ["Another state ties with parallel spins, which are shown by convention.", "Through its 6 O, Ca shares edges with 12 Mg, and corners with 4 Mg and 2 Ti. Through its 6 O, each Mg shares edges with 0 to 1 Ca, 10 to 12 Mg and 0 to 1 Ti, and corners with 0 to 2 Ca, 4 to 6 Mg (Mg–O–Mg 175 to 180°) and 0 to 2 Ti. Through its 6 O, Ti shares edges with 12 Mg, and corners with 2 Ca and 4 Mg.", "The lowest calculated mixture of competing phases rests on the fitted energy of Ti, with which that metal's compounds are usually off by 0.1 eV for each of its atoms, and seldom by over 0.3. Alloys and other metal-rich compounds of Ti are left out in r²SCAN+U, and one of them might lower the mixture.", "The magnetic order is undecided, since the lowest states are too close to rank with confidence. The spins lie 8.5 Å or more apart and hardly couple, so they would be paramagnetic at all but the lowest temperatures.", "Occupations of the d shells' natural orbitals, out of 1 for each spin, with U = 1.4 eV on Ti: Ti, majority 0.98 × 2, 0.17, 0.14, 0.08 and minority 0.15, 0.13, 0.07, 0.06, 0.05.", "The electrons with a U may settle in several states, and this is the lowest that a search found in this cell. The orbitals with a U have less symmetry than the starting structure, and the atoms were free to follow.", "Whether the band gap is direct is left open, since the calculated cell is nearly 32 copies of a smaller one, whose bands it folds together."]}, "run_times": {"relaxation_and_ground_state": ["The learned potential PET-MAD, first guess at the structure, which DFT may not use (64 atoms): 15 s on 4 vCPUs (AMD EPYC).", "r²SCAN+U single point (64 atoms, 3×3×3 k-mesh, spin-polarised): 57 s on 16 vCPUs (Intel Xeon).", "r²SCAN+U search for the lowest filling of the orbitals (64 atoms, 4 k-points, spin-polarised, light settings): 3.4 min on 16 vCPUs (Intel Xeon).", "r²SCAN+U search for the lowest filling of the orbitals (64 atoms, 4 k-points, spin-polarised, light settings): 90 s on 4 vCPUs (Intel Xeon).", "r²SCAN+U single point, 15 runs (spin-polarised): from 11 s (64 atoms, 16 k-points, light settings) to 57 s (128 atoms, 8 k-points, light settings) on 16 vCPUs, summing to 8.0 min.", "r²SCAN+U single point (64 atoms, 16 k-points, light settings): 29 s on 4 vCPUs (Intel Xeon).", "r²SCAN+U relaxation, 5 runs (spin-polarised): from 39 s (64 atoms, 108 k-points, 2 steps) to 3.2 min (128 atoms, 54 k-points, 2 steps) on 16 vCPUs, summing to 7.8 min.", "r²SCAN+U single point with band energies, 2 runs (64 atoms, 108 k-points, spin-polarised): 38 s (bands at 14 k-points) and 57 s (bands at 35 k-points) on 16 vCPUs (AMD EPYC).", "Together these used 5.9 vCPU-hours."]}}